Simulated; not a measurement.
{"formula": "HfBr4", "space_group": "P2/c", "property": "orbital make-up of the electronic states", "method": {"name": "r²SCAN+rVV10, with Löwdin's projections of the states", "program": "our DFT code", "known_error": "In our tests on 61 crystals, our DFT code and VASP agreed within 0.05 eV on a centre and 1 point on a share nine times in ten, but another choice of orbitals often changes a share by 10 to 60% of itself, and typically moves a centre by 0.1 eV, or by 0.3 for an early metal's d and 0.7 for a metal's p."}, "notes": ["Our DFT code projects the states on free atoms' orbitals, made orthogonal by Löwdin's method, and our own script averages over energy, so counts and shares are approximate.", "A shell's centre is the mean energy of the middle 80% of its filled states, over all its element's atoms, and its marks are the means around their 10% and 90% points. Its count includes its share of the bonds, so a formally empty shell has one too.", "Energies are from the valence-band top, and states are counted down to −17 eV. A shell may have gaps between its marks, so its centre is a mean and needn't be a level. Weight in a distant band can pull a mark far out, and the centre too.", "The shares of the highest filled and the lowest empty state are means over any states that are degenerate with them. Those within 0.3 eV can differ, since a flatter band nearby can outweigh that state.", "The rest of the states lies in shells that aren't named, such as most elements' outer s, or in no orbital, as between the atoms. Most metals' empty p shells aren't projected on, so their neighbours' counts and shares take in part of that weight.", "These states are calculated without spin–orbit coupling, which would split Br 4p and Hf 5d.", "The remaining notes are on the crystal's structure and ground state.", "The gap of a halide in r²SCAN+rVV10 is typically 25 to 35% too narrow, by our tests."], "structure": {"cell": {"a": 6.651, "b": 7.74, "c": 6.51, "beta": 108.68}, "sites": [["Hf", "2e", 0, 0.1603, 0.25], ["Br", "4g", 0.2326, 0.112, 0.995], ["Br", "4g", 0.2557, 0.3656, 0.4831]], "relaxed_in": "r²SCAN+rVV10", "starting_structure": "a calculated one from the Alexandria database"}, "values": {"filled_shells": {"Hf 5d": {"electrons_per_atom": 2.5, "centre_eV": null, "lower_mark_eV": null, "upper_mark_eV": -1.0}, "Br 4p": {"electrons_per_atom": 5.3, "centre_eV": -1.66, "lower_mark_eV": -3.3, "upper_mark_eV": -0.3}}, "shares_within_0.3_eV_of_the_valence_band_top_percent": {"Br 4p": 98, "Hf 5d": 1, "the rest": 1}, "shares_within_0.3_eV_of_the_conduction_band_bottom_percent": {"Hf 5d": 74, "Br 4p": 20, "the rest": 5}, "shares_of_the_highest_filled_state_percent": {"Br 4p": 99, "the rest": 1}, "shares_of_the_lowest_empty_state_percent": {"Hf 5d": 74, "Br 4p": 21, "the rest": 5}}, "ground_state": {"method": "r²SCAN+rVV10", "program": "our DFT code", "energy_above_hull_meV_per_atom": 0, "magnetic_order": "none"}, "notes_on_the_results": {"notes": ["Part of Hf 5d lies far down, among the s bands, which pull its lower mark down to −11.5 eV, and can pull its centre too, which comes out at −3.00 eV, so neither is given as a value."]}, "run_times": {"this_property": ["Our DFT code, r²SCAN+rVV10 single point with density of states (10 atoms, 4×4×4 k-mesh, 567-point k-mesh for the density of states): 39 s on 16 vCPUs (Intel Xeon)."]}}